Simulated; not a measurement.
{"formula": "Ba2MnNpS5", "space_group": "Cmc2_1", "property": "altermagnetism and spin splitting", "method": {"name": "r²SCAN+rVV10", "program": "dft", "known_error": "Its classing of a given order agreed with a second analysis for all 137 antiferromagnets in our tests, so it is as sure as the calculated order and structure."}, "notes": ["The values leave out spin–orbit coupling.", "The remaining notes are on the crystal's structure and ground state.", "A partly filled 5f shell has several states in r²SCAN, and a calculation can end in one that is up to 0.1 eV per atom above the lowest, with another gap and another ranking of the magnetic orders.", "The moments on neptunium are the spins alone, without the orbital moment, which opposes the spin and is usually as large or larger. The real moments on neptunium, and their order, may be quite different, or they may vanish.", "r²SCAN puts the filled 5f levels of neptunium too high and the empty ones too low, so the real gap may be much wider than r²SCAN's.", "r²SCAN+rVV10 can choose the wrong magnetic order, or give one to a crystal that really has none."], "caution": "The crystal's structure or ground state is in some doubt; see the notes after the results.", "values": {"is_altermagnet": false, "largest_spin_moment_within_a_sphere_μB": 4.02, "best_other_order_less_best_altermagnet_meV_per_magnetic_atom": -2.0}, "structure": {"cell": {"a": 4.161, "b": 17.703, "c": 12.775}, "sites": [["Ba", "4a", 0, 0.1093, 0], ["Ba", "4a", 0, 0.1263, 0.3678], ["Mn", "4a", 0, 0.4471, 0.2468], ["Np", "4a", 0, 0.2037, 0.6674], ["S", "4a", 0, 0.0515, 0.6517], ["S", "4a", 0, 0.2901, 0.0288], ["S", "4a", 0, 0.3122, 0.309], ["S", "4a", 0, 0.3512, 0.6812], ["S", "4a", 0, 0.4969, 0.9107]], "relaxed_in": "r²SCAN+rVV10", "starting_structure": "a calculated one from the Alexandria database"}, "ground_state": {"method": "r²SCAN+rVV10", "program": "dft", "energy_above_hull_meV_per_atom": 7, "magnetic_order": "antiferromagnetic"}, "notes_on_the_results": {"notes": ["In the calculated order, spins are opposed in half of the Mn–Np pairs at 3.53 Å and in all of the Mn–Mn pairs at 4.16 Å. The real crystal's pattern can be another.", "It isn't an altermagnet, since a translation takes one spin's atoms to the other's, which makes the two spins' bands the same at every k-point. Of the orders that were searched, the best altermagnet lies 2 meV per Mn or Np atom higher. That compares the best order of each sort on the structure and k-points of the search's rougher runs, and so leaves out what each gains by relaxing.", "The remaining notes are on the crystal's structure and ground state.", "In its magnetic order, a distortion shifts atoms by up to 0.01 Å, which is averaged out in the structure that is given."]}}